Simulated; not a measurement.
{"formula": "YN", "space_group": "Fm-3m", "property": "an insulator's gap by self-consistent GW, the same whatever the starting functional", "method": {"name": "QSGW, starting from the crystal as relaxed in r²SCAN", "program": "VASP 6.6.1; our DFT code", "as_run": ["QSGW, by VASP on top of our DFT code's G₀W₀, on the structure that r²SCAN relaxed in our DFT code, without spin–orbit coupling or phonons. Starting from HSE06, the levels and orbitals are iterated in both G and the screening."], "by_quantity": ["band gap, least direct gap: QSGW"], "in_general": "Quasiparticle self-consistent GW iterates the levels and orbitals until they reproduce themselves, so it doesn't depend on the starting functional. Its screening lacks the attraction between electrons and holes and is too weak, so its gaps were 0.55 eV wider than measured ones on average over 154 crystals (Großmann and colleagues, 2025). Spin–orbit coupling and phonons, which both narrow gaps, are left out. Our DFT code calculates the first step and VASP the further cycles. Our own scripts extrapolate the first step in plane waves and k-points, add the cycles' change, corrected for their coarse mesh, and interpolate onto denser bands."}, "notes": ["QSGW, by VASP on top of our DFT code's G₀W₀, on the structure that r²SCAN relaxed in our DFT code, without spin–orbit coupling or phonons. Starting from HSE06, the levels and orbitals are iterated in both G and the screening."], "structure": {"cell": {"a": 4.896}, "sites": [["Y", "4a", 0, 0, 0], ["N", "4b", 0.5, 0.5, 0.5]], "relaxed_in": "r²SCAN", "starting_structure": "a measured one from the Crystallography Open Database"}, "values": {"band_gap_by_QSGW_in_eV": 1.75, "least_direct_gap_by_QSGW_in_eV": 2.22}, "notes_on_the_results": {"notes": ["Band gap by QSGW: 1.75 eV, indirect, from Γ to X. The least direct gap is 2.22 eV, at X.", "Between the two edge states HSE06 gives a gap of 1.10 eV, one step of GW from it gives 1.42 and QSGW gives 1.75."], "on_the_method": {"caveats": ["The numerical error is about ±0.09 eV, its largest part from the first step's extrapolations."], "uncertainty_of_the_calculation": {"band gap": "0.09 eV"}}}, "run_times": {"this_calculation": ["Our DFT code, G₀W₀@HSE06 quasiparticle energies with their ground state, 2 runs (2 atoms, 75 bands, 100 eV screening cutoff): 30 s (6×6×6 k-mesh) and 83 s (8×8×8 k-mesh) on 4 vCPUs (AMD EPYC).", "Our DFT code, G₀W₀@r²SCAN quasiparticle energies with their ground state, 4 runs (2 atoms, 16 k-points): from 2 s (75 bands, 100 eV screening cutoff) to 37 s (987 bands, 600 eV screening cutoff) on 4 vCPUs (AMD EPYC), summing to 54 s.", "Our DFT code, r²SCAN single point with band energies (2 atoms, 9×9×9 k-mesh, bands at 13 k-points): 1 s on 4 vCPUs (AMD EPYC)."]}}